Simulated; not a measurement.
{"formula": "CaHg2Cl6", "space_group": "P-1", "property": "spin–orbit splittings at the band edges", "method": {"name": "r²SCAN with spin–orbit coupling", "program": "dft", "known_error": "In our tests on 11 semiconductors with no atom heavier than tellurium, r²SCAN's split-off energies were typically 5% under the measured ones (in Carrier and Wei, arXiv:cond-mat/0403409), while its gaps are usually too narrow, and its spin splittings have had only one test against measurement (Sakano et al., arXiv:1205.3005)."}, "notes": ["The bands, and so the gap, were made self-consistent with spin–orbit coupling, with no atom moved.", "The crystal has an inversion, which with time reversal keeps every level twofold, so no band's spins are split.", "The remaining notes are on the crystal's structure and ground state.", "The gap of a halide in r²SCAN+rVV10 is typically 25 to 35% too narrow, by our tests."], "values": {"r²SCAN_gap_without_the_coupling_eV": 3.14, "r²SCAN_gap_with_the_coupling_eV": 3.12, "valence_top_at": "Γ", "conduction_bottom_at": "Γ", "valence_spin_splitting_meV": 0, "valence_spin_splitting_coefficient_α_eV_Å": 0, "conduction_spin_splitting_meV": 0, "conduction_spin_splitting_coefficient_α_eV_Å": 0}, "structure": {"cell": {"a": 4.004, "b": 6.54, "c": 9.616, "alpha": 77.77, "beta": 86.99, "gamma": 86.01}, "sites": [["Ca", "1a", 0, 0, 0], ["Hg", "2i", 0.3482, 0.4091, 0.3308], ["Cl", "2i", 0.0471, 0.4042, 0.8359], ["Cl", "2i", 0.2533, 0.754, 0.4997], ["Cl", "2i", 0.4668, 0.1016, 0.1608]], "relaxed_in": "r²SCAN+rVV10", "starting_structure": "a calculated one from the Alexandria database"}, "ground_state": {"method": "r²SCAN+rVV10", "program": "dft", "energy_above_hull_meV_per_atom": 30, "magnetic_order": "none"}, "notes_on_the_results": {"notes": ["Without the coupling, neither edge is a threefold level that lies clear of the other bands, so no split-off energy is given."]}, "run_times": {"this_property": ["r²SCAN single point (9 atoms, 36 k-points): 13 s on 4 vCPUs (Intel Xeon).", "r²SCAN single point (9 atoms, 160 k-points): 17 s on 16 vCPUs (Intel Xeon).", "r²SCAN single point with band energies (9 atoms, 36 k-points, bands at 152 k-points): 13 s on 16 vCPUs (Intel Xeon).", "r²SCAN single point with band energies (9 atoms, 36 k-points, bands at 7 k-points): 14 s on 4 vCPUs (Intel Xeon).", "r²SCAN+SOC single point with band energies (9 atoms, 36 k-points, with a search for the band edges over many further k-points): 15 s on 16 vCPUs (Intel Xeon).", "Together these used 14 vCPU-minutes."]}}